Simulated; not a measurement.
{"property": "binding of a point defect to a dislocation", "host": "Si", "host_structure": "diamond-cubic", "dislocation": "Lomer edge dislocation", "burgers_vector": "1/2⟨110⟩, 3.85 Å long", "line": "⟨110⟩", "glide_plane": "{001}", "form": "5/7 ring (rings as seen along the line)", "defect": "interstitial Si", "series": ["Interstitials at the Lomer edge dislocation in Si, by defect", "Interstitial Si at the dislocations of Si, by dislocation", "Interstitial Si at the Lomer edge dislocation in diamond-cubic elements, by host"], "definition": "The defect's energy in the perfect crystal less that at its best place found at the core, each over the same cell without it, so that a positive value means attraction. The defect is defined by the atoms added and removed, and may take any shape. The main value has the Fermi level at the middle of each method's own gap, and on each side the charge that HSE06 makes stable there, among those found. The cores' own bands keep their filling.", "cell": "A periodic cell of 560 atoms, 15.4 Å long along the line, has two straight dislocations of opposite sign. Each lies 19 Å from the nearest other, and the cell was strained to cancel its mean stress, except along the line. One dislocation takes the defect.", "method": "Plane-wave PAW DFT in our DFT code, at 0 K, with no vibrations or spin–orbit coupling. Every run has a cutoff of 330 eV (the middle of its fade, and below the program's default for many elements) and Gaussian smearing of 0.01 eV. r²SCAN relaxed the structures, at its own lattice. The values in HSE06 and a dielectric-dependent r²SCAN hybrid (8.5% exact exchange, which is 1/ε∞ in r²SCAN) are single points on those. Each supercell's energy follows our DFT code's search for lower electronic states, magnetic ones included. The reference is a perfect supercell of 576 atoms with the same length along the line. Forces are under 0.02 eV/Å, at the k-point (¼, ¼, ¼). Charged cells have Kumagai and Oba's correction, with r²SCAN's static permittivity (a mean of 11.7), and the two cells are aligned by the potential at the atoms farthest from the cores. A charge counts only where our own test finds its carriers bound to the defect, and not spread through the cell or along a core. A carrier that only a hybrid's own relaxation would trap is missed.", "search": "At the core the learned potential PET-MAD made 96 relaxations, from unlike hollows and other places and from random leaps. At each charge of the main search another learned potential relaxed 76 starts. DFT relaxed 8 structures: the lowest of those, and at other charges its own lowest. The perfect crystal was searched likewise, with 15 in DFT.", "known_errors": "This kind of calculation missed its small check against measurements. In Si, r²SCAN binds neutral O 44% and neutral B 90% more strongly than measured, and neutral Au 53% more weakly, though measurements average over sites. A weaker check of sites, mostly against images of nitride alloys, passed with 9 of 10: in eight cases in GaN, AlN and diamond (four from one experiment) r²SCAN puts the solute on the observed side of the core, as its size alone would, and in GaN it picks the dislocation that gathers more Al, but not the one that gathers more Mg. Binding energies in other hosts, and the charge levels, are unchecked. In 15 repeats, a cell with 1.8 times the atoms changed r²SCAN's binding by 0.025 eV (3%) on average, and by up to 0.08 eV (20%) for a charged dopant in GaAs. In 5, a longer line changed it by 0.016 eV (1%) on average. In 29 random cases, two searches from different seeds, one twice as wide and neither with exchanges of atoms, gave main values within 0.05 eV in 25. For a vacancy and an interstitial in SiC they differed by 0.6 and 0.7 eV (19 and 66%). In 6 cases the energy at some charge differed by over 0.1 eV, so the other charges and the levels are less sure. On 67 bindings in 14 semiconductors, r²SCAN in VASP differed by 0.024 eV (2%) on average, and at most by 0.18 eV (43%), for Cu in InP. That leaves out five in which VASP ended in another spin state, and those in which it gave no value. In 58 tests of r²SCAN, PBEsol and RPBE on small cells, these settings gave forces within 0.5% of those at 600 eV with the default cores.", "doubts": ["Some of these results are doubtful; see the notes after them."], "charge": {"at_the_core": 0, "in_the_perfect_crystal": 2}, "binding_energy_eV": {"r²SCAN": 2.0, "HSE06": 2.0, "dielectric-dependent r²SCAN hybrid": 2.08}, "agreement": "All find attraction. They span 0.08 eV, or 4% of their mean size.", "by_charge": {"+2": {"r²SCAN at the core": "not calculated", "r²SCAN in the perfect crystal": "a central Si with 10 Si at 2.45–2.79 Å, 0.0 μB"}, "+1": {"r²SCAN at the core": "not calculated", "r²SCAN in the perfect crystal": "a central Si with 7 Si at 2.40–2.79 Å, 1.0 μB"}, "0": {"r²SCAN at the core": "a central Si with 2 Si at 2.29–2.36 Å, 0.0 μB", "r²SCAN in the perfect crystal": "a central Si with 6 Si at 2.37–2.38 Å, 0.0 μB", "binding_eV": {"r²SCAN": 2.11, "HSE06": 2.3}}, "−1": {"r²SCAN at the core": "a central Si with 2 Si at 2.29 Å, 1.0 μB", "r²SCAN in the perfect crystal": "4 Si at 1.16–2.15 Å from the defect's middle, 1.0 μB", "binding_eV": {"r²SCAN": 2.56, "HSE06": 2.6}}, "−2": {"r²SCAN at the core": "a central Si with 5 Si at 2.27–2.75 Å, 0.0 μB, but not stable while the clean core is neutral, so the core itself may hold these carriers", "r²SCAN in the perfect crystal": "4 Si at 1.20–2.14 Å from the defect's middle, 0.0 μB, and metastable, as freeing carriers to a band gains 0.20 eV"}}, "charge_levels": {"about": "Transitions between the charges that count, in eV above the perfect crystal's valence edge, so with no shallow, hydrogen-like ones. HSE06 has only the charges that r²SCAN makes stable in or near its gap, at the core or in the crystal. The core's are given only within the window in which the clean core stays neutral, as judged by the clean array's bands and by opening a bond to trap two carriers.", "r²SCAN": {"crystal's_gap": 0.77, "in_the_perfect_crystal": {"+2/+1": 0.42, "+1/0": 0.47}, "window": [0.21, 0.54], "at_the_core": {"0/−1": 0.35}, "binding_eV_with_the_Fermi_level_at_the_window's_ends": [1.64, 2.3]}, "HSE06": {"crystal's_gap": 1.15, "in_the_perfect_crystal": {"+2/+1": 0.7, "+1/0": 0.76, "0/−1": 0.96}, "window": [0.23, 0.93], "at_the_core": {"0/−1": 0.67}, "binding_eV_with_the_Fermi_level_at_the_window's_ends": [1.31, 2.57]}}, "by_place": {"about": "r²SCAN's binding at each unlike place that it relaxed, with the charge 0 there and in the perfect crystal. ", "columns": ["x from the core's middle (Å)", "y", "the clean site's volume (% over the crystal's)", "nearest atoms", "binding (eV)"], "rows": [[0.6, -1.1, 9.0, "a central Si with 2 Si at 2.29–2.36 Å", 2.11], [-0.6, -1.9, 12.8, "a central Si with 2 Si at 2.26–2.36 Å", 2.09]]}, "structures_in_r²SCAN": {"about": "Of the main states. Atoms are given in Å from the middle of the defect, with z along the line, and at the core y normal to {001}. The crystal's nearest neighbours are 2.36 Å apart. An interstitial's clean site is the six nearest atoms of the clean cell.", "clean_core": {"period_ang": 3.85, "in_7.70_ang_of_line": {"rings_of_3_4_5_or_7_atoms": {"5": 4, "7": 4}, "atoms_without_their_four_usual_neighbours": {}}, "shortest_and_longest_bonds_ang": {"Si–Si": [2.27, 2.56]}, "least_and_greatest_bond_angle_deg": [96, 129]}, "at_the_core": {"ang_from_the_core's_middle": 1.3, "side": "away from the extra half-plane (stretched)", "clean_site's_Voronoi_volume_percent_over_the_crystal's": 9.0, "electron's_potential_energy_at_the_clean_site_over_the_far_atoms'_eV": -0.29, "nearest_atoms": "a central Si with 2 Si at 2.29–2.36 Å", "host_atoms_that_moved_over_0.3_bonds": 1, "moment_added_to_the_cell_muB": 0.0, "atoms": ["Si 0.00 0.00 0.00", "Si 2.24 -0.47 0.01", "Si -1.12 -2.08 0.00", "Si 0.59 2.35 -1.90", "Si 0.59 2.35 1.92", "Si 2.28 0.74 -1.99", "Si 2.28 0.74 2.01", "Si -3.17 -0.81 0.01", "Si -1.80 2.34 -1.92", "Si -1.80 2.34 1.93", "Si 1.08 3.61 0.01", "Si -3.32 0.59 -1.91", "Si -3.32 0.59 1.93", "Si -0.70 -3.43 -1.93", "Si -0.70 -3.43 1.95", "Si 1.70 -0.71 -3.82"]}, "in_the_perfect_crystal": {"nearest_atoms": "a central Si with 10 Si at 2.45–2.79 Å", "host_atoms_that_moved_over_0.3_bonds": 1, "moment_added_to_the_cell_muB": 0.0, "charge_correction_eV": 0.25, "atoms": ["Si 0.00 0.00 0.00", "Si 2.31 0.82 0.00", "Si -0.01 -2.46 0.00", "Si -1.16 0.82 2.00", "Si -1.16 0.82 -2.00", "Si 2.26 -1.60 0.00", "Si -1.14 -1.60 1.96", "Si 1.13 1.61 1.96", "Si -1.14 -1.60 -1.96", "Si 1.13 1.61 -1.96", "Si -2.28 1.61 0.00"]}}, "notes_on_the_results": {"doubts": ["So whatever happens over about 5 Å from a core may owe more to the cell than to a lone dislocation."]}, "run_times": ["r²SCAN relaxation of the host alone in the dipole's cell, with a search for lower electronic states, in our DFT code (560 atoms): 302 s on 32 vCPUs (AMD EPYC).", "a search of a defect's sites and shapes, with the learned potential PET-MAD, 2 runs (560 to 576 atoms): 265 to 1,201 s each on 16 vCPUs (AMD EPYC).", "r²SCAN relaxation of the defect in the dipole's cell, with a search for lower electronic states, in our DFT code, 8 runs (561 atoms): 461 to 2,326 s each on 32 vCPUs (AMD EPYC, Intel Xeon).", "relaxations with a learned potential, and not DFT, 9 runs (561 to 577 atoms): 7 to 23 s each on one shared H100.", "HSE06 single point of the defect in the dipole's cell, with a search for lower electronic states, in our DFT code, 2 runs (561 atoms): 41 to 47 s each on one H200.", "HSE06 single point of the host alone in the dipole's cell, with a search for lower electronic states, in our DFT code (560 atoms): 49 s on one H100.", "HSE06 single point of the defect in the dipole's cell, with a search for lower electronic states, in our DFT code (561 atoms): 48 s on one H100.", "r²SCAN relaxation of carriers that the clean core traps, in the dipole's cell, with a search for lower electronic states, in our DFT code, 2 runs (560 atoms): 529 to 591 s each on 32 vCPUs (AMD EPYC).", "dielectric-dependent r²SCAN hybrid single point of the defect in the dipole's cell, with a search for lower electronic states, in our DFT code (561 atoms): 72 s on one H200.", "dielectric-dependent r²SCAN hybrid single point of the host alone in the dipole's cell, with a search for lower electronic states, in our DFT code (560 atoms): 56 s on one H200.", "r²SCAN relaxation of the host alone in the perfect supercell, with a search for lower electronic states, in our DFT code (576 atoms): 321 s on 32 vCPUs (AMD EPYC).", "r²SCAN relaxation of the defect in the perfect supercell, with a search for lower electronic states, in our DFT code, 15 runs (577 atoms): 322 to 1,169 s each on 32 vCPUs (AMD EPYC).", "HSE06 single point of the defect in the perfect supercell, with a search for lower electronic states, in our DFT code, 3 runs (577 atoms): 41 to 51 s each on one H200.", "HSE06 single point of the host alone in the perfect supercell, with a search for lower electronic states, in our DFT code (576 atoms): 47 s on one H100.", "HSE06 single point of the defect in the perfect supercell, with a search for lower electronic states, in our DFT code, 2 runs (577 atoms): 54 to 70 s each on one H100.", "dielectric-dependent r²SCAN hybrid single point of the defect in the perfect supercell, with a search for lower electronic states, in our DFT code (577 atoms): 63 s on one H100.", "dielectric-dependent r²SCAN hybrid single point of the host alone in the perfect supercell, with a search for lower electronic states, in our DFT code (576 atoms): 56 s on one H200."]}